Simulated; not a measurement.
{"formula": "Sr4Ir2In3", "space_group": "C2/m", "property": "Mössbauer parameters", "of": {"nucleus": "193Ir"}, "method": {"name": "r²SCAN", "program": "dft", "known_error": "These runs use's own PAW data, which differ from the ground state's."}, "notes": ["Spin–orbit coupling is left out, which can move the gradients at and beside Ir and In. In our tests it moved some heavy elements' by next to nothing, and Bi's in Bi₂Se₃ by over half."], "structure": {"cell": {"a": 17.018, "b": 4.284, "c": 7.799, "beta": 109.98}, "sites": [["Sr", "4i", 0.2251, 0, 0.1761], ["Sr", "4i", 0.4246, 0, 0.6359], ["Ir", "4i", 0.4085, 0, 0.0578], ["In", "2a", 0, 0, 0], ["In", "4i", 0.1023, 0, 0.7292]], "relaxed_in": "r²SCAN", "starting_structure": "a calculated one from the Alexandria database"}, "values": {"sites": {"Ir": {"isomer_shift_mm_per_s": 0.5, "quadrupole_splitting_mm_per_s": 2.91, "Vzz_1e21_V_per_m2": 17.4, "asymmetry": 0.72, "Vzz_axis": "towards a neighbouring Sr"}}}, "ground_state": {"method": "r²SCAN", "program": "dft", "energy_above_hull_meV_per_atom": 82, "magnetic_order": "none"}, "notes_on_the_results": {"notes": ["The parameters are for atoms at rest. Velocities are for the γ ray of 73 keV. The splitting has the sign of eQVzz, for the ground level's tabulated quadrupole moment Q of +751 mb (Stone, IAEA, INDC(NDS)-0833, 2021).", "By Löwdin's projections in the DFT code, Ir's d orbitals hold 8.24 electrons, and dxy + dx²−y² − (dxz + dyz)/2 − dz² is −0.14, with z along the axis of Vzz. These counts move charge from anions to cations, so they compare only between sites with like neighbours, and to about 0.03 electron. A positive imbalance makes Vzz more positive, but uneven p orbitals, which aren't counted, often outweigh it.", "The isomer shift is against Ir metal, from the density at the nucleus by a straight line that is fitted to the measured shifts of 7 sites. So few sites make the known error itself unsure, and five of them are complex ions, which we calculated in salts of our own choice."]}, "run_times": {"this_property": ["r²SCAN single point with electric field gradients (9 atoms, 1,536 k-points): 30 s on 16 vCPUs (Intel Xeon).", "r²SCAN single point with electric field gradients on a coarser k-mesh as a check (9 atoms, 768 k-points): 3.4 min on 4 vCPUs (Intel Xeon).", "r²SCAN single point (9 atoms, 405 k-points): 16 s on 16 vCPUs (AMD EPYC).", "Together these used 26 vCPU-minutes."]}}